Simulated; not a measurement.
{"material": "amorphous SiO₂/largely crystalline HfO₂ with an oxide layer of 75% Ge and 25% In", "family": "dipole layers between amorphous silica and largely crystalline hafnia", "design": {"dopant": "In", "codopant": "Ge", "share": 75}, "added_cations_1e14_per_cm2": {"Ge": 5.44, "In": 1.81}, "method": "Learned potentials made this structure. NEP89 quenched the two films, and PET-MAD relaxed them, and then, with every mass set to 25 u, melted the middle of the stack at 5000 K, held it at 3200 K for 4.5 ps, cooled it to 1400 K in 9 ps and then to 100 K, and relaxed it. r²SCAN at 500 eV (PAW, Γ point, dipole correction) then relaxed it for up to 12 steps, towards 0.12 eV/Å. Atoms tagged 0 stayed where the potentials put them, and those tagged 2 moved as one body. The undoped stacks' and crystalline oxides' values were calculated beforehand in the DFT code, with the same PAW files. A threshold shift is the vacuum step of a blank, which is the same stack with a layer of HfO₂, less this stack's.", "check_against_measurements": "This method missed its check: for six elements, differences between mean shifts were 0.32 V off, where 0.25 was allowed and predicting no change gives 0.44. That supports a large change's direction, and not its size. The other quantities are unchecked. No measured shift was compared for Ge. No measured shift was compared for In.", "limits": "There is no silicon channel, gate metal or fixed charge, and the layer was put at the interface by hand. The potentials have no explicit long-range electrostatics. PET-MAD's energies favour large dipoles more than r²SCAN's do, so it probably exaggerates differences between layers. The slab's free faces can set its gap. The melt's height is fixed by an assumed volume for each oxide, which the added thickness mostly repeats.", "note": "This is one small glass. Its step scatters from glass to glass by 0.6 to 1.2 V, depending on the layer, so only the mean of many is a prediction. A state's shares are as the DFT code divides it among the atoms, and another division would give other shares.", "zero_of_the_shifts": "The blank only adds HfO₂ to HfO₂, which should shift nothing, yet its vacuum step lies 0.26 ± 0.05 V from that of the stack with no layer, for an unknown cause. So the zero of these shifts is unsure by about that much, and those from the blank were mostly more negative than the measured ones. This layer's mean shift is negative from the blank and positive from the stack with no layer, so the calculation doesn't show which way it moves a threshold.", "threshold_shift_of_all_cells_V": {"mean": -0.107, "standard_error": 0.071, "cells": 124, "mean_from_the_stack_with_no_layer": 0.168}, "r2SCAN": {"vacuum_step_hafnia_less_silica_eV": -1.923, "slab_gap_eV": 3.871, "highest_filled_state_shares": {"O": 0.96, "Si": 0.03, "Hf": 0.0, "In": 0.01, "Ge": 0.0}, "lowest_empty_state_shares": {"O": 0.61, "Si": 0.02, "Hf": 0.08, "In": 0.16, "Ge": 0.13}, "threshold_shift_V": 0.093, "largest_force_left_eV_per_angstrom": 0.114, "dopants": {"Ge": {"effective_coordination_number": 3.96, "oxygen_bond_angstrom": 1.747, "share_of_its_oxygens_on_Si": 0.4, "share_of_its_oxygens_on_Hf": 0.4}, "In": {"effective_coordination_number": 4.2, "oxygen_bond_angstrom": 2.087, "share_of_its_oxygens_on_Si": 0.2, "share_of_its_oxygens_on_Hf": 0.7}}, "Si_O_Si_bridges": 43, "oxygens_on_one_Si": 10, "O_O_bonds": 0}, "structure_from_the_learned_potentials": {"cell_angstrom": [10.5, 10.5, 29.0], "elements": "O O Si O O Si O O O O Si Si O Si O O Si Si Si O Si O O O Si Si O O O O Si Si O O O O Si O O O O O Si O Si Si O Si O O O O Si O O O O O O O O Si O Si Si Si O O Si O O O O O Hf O O O O O O Hf Hf Hf Hf O Hf Hf O O O O O O O Hf O Hf O O O O O O Hf O Hf Hf O O Hf O Hf O O O O O Hf Hf Hf O O Hf O O O Hf O O O Hf Hf O O Hf O O O O Hf Hf O O O In O In O Ge O O O O Ge Ge O O Ge O Ge O O O O O Ge", "tags": "10011100110111100111001010010100011010000001010000110001011001111111010121122121211112211111222221211221122211222122111111112222111221221211222211111111111111111111111", "positions_angstrom": [[2.95, 8.018, 10.087], [4.109, 6.675, 7.303], [1.584, 4.051, 7.826], [9.529, 10.124, 12.01], [7.456, 5.905, 10.771], [1.049, 4.878, 10.71], [2.352, 7.379, 5.549], [8.678, 5.124, 7.443], [3.9, 2.225, 9.781], [8.783, 3.61, 9.534], [1.629, 8.667, 6.27], [8.929, 6.177, 11.407], [0.928, 8.619, 13.115], [1.8, 8.939, 9.45], [6.993, 0.043, 11.851], [1.655, 8.47, 7.896], [7.398, 9.168, 8.359], [6.256, 3.107, 14.947], [8.325, 10.339, 10.975], [5.266, 4.23, 11.052], [3.836, 0.393, 6.128], [2.869, 3.189, 7.358], [6.48, 4.259, 18.197], [0.127, 3.354, 7.662], [3.352, 6.931, 11.19], [7.943, 5.652, 6.079], [7.91, 9.407, 5.259], [0.508, 8.748, 10.387], [6.96, 10.434, 7.439], [3.322, 7.4, 12.728], [5.672, 6.67, 7.722], [6.789, 10.482, 5.818], [5.194, 10.15, 5.578], [2.283, 10.497, 9.544], [4.976, 1.65, 12.006], [5.534, 3.272, 6.484], [10.402, 8.764, 11.914], [0.074, 8.82, 5.782], [6.182, 8.06, 8.418], [6.534, 6.389, 6.391], [7.602, 4.289, 5.207], [2.514, 9.981, 5.876], [3.943, 3.288, 6.128], [4.836, 10.309, 10.204], [9.007, 8.393, 5.985], [5.396, 0.11, 11.719], [3.984, 0.674, 7.733], [2.973, 6.073, 6.297], [8.116, 2.613, 7.109], [3.692, 1.853, 5.374], [10.197, 5.761, 10.448], [1.702, 4.248, 9.403], [9.042, 3.619, 7.957], [3.614, 4.779, 5.474], [7.008, 1.477, 5.174], [4.904, 6.67, 10.807], [8.846, 6.849, 5.432], [2.269, 5.75, 11.278], [8.373, 2.796, 12.014], [8.65, 8.45, 7.583], [5.913, 5.393, 8.691], [3.74, 0.668, 9.313], [8.798, 1.093, 10.064], [8.106, 2.482, 10.444], [5.128, 2.662, 10.744], [5.938, 5.535, 10.332], [9.181, 7.68, 11.878], [6.554, 2.328, 10.04], [7.038, 2.917, 5.943], [7.9, 9.258, 9.866], [1.665, 5.462, 7.048], [4.89, 3.056, 14.034], [0.502, 6.014, 23.82], [6.363, 9.214, 16.491], [2.669, 4.198, 19.666], [8.143, 7.755, 21.811], [5.422, 0.76, 22.006], [9.225, 4.314, 18.196], [8.187, 2.503, 23.766], [3.933, 9.43, 20.262], [0.497, 2.514, 23.825], [8.01, 0.74, 19.663], [4.421, 9.493, 16.826], [2.667, 7.823, 19.649], [5.181, 5.884, 18.332], [0.495, 9.516, 23.826], [6.895, 4.254, 23.393], [7.861, 8.008, 19.798], [9.327, 9.44, 20.184], [3.815, 0.48, 15.344], [9.168, 9.72, 16.108], [4.788, 9.664, 12.863], [8.143, 4.252, 21.808], [8.187, 9.5, 23.772], [5.422, 4.259, 22.003], [1.645, 7.765, 23.397], [0.172, 0.762, 22.009], [2.992, 0.652, 19.726], [2.892, 7.771, 21.81], [4.099, 2.48, 20.126], [1.642, 2.256, 19.502], [8.142, 0.751, 21.813], [5.422, 7.762, 22.005], [9.648, 0.713, 18.357], [5.465, 2.498, 18.448], [0.17, 7.764, 22.01], [4.307, 2.51, 22.292], [6.893, 7.755, 23.396], [8.114, 7.11, 15.388], [9.327, 2.604, 20.129], [1.643, 0.764, 23.4], [8.192, 5.999, 23.766], [9.558, 2.509, 22.295], [1.02, 7.577, 18.151], [5.746, 2.508, 23.82], [2.938, 9.516, 23.771], [5.31, 2.7, 16.323], [4.002, 6.061, 20.068], [7.851, 4.306, 19.687], [10.493, 2.661, 18.434], [0.085, 5.91, 18.665], [1.17, 1.018, 13.928], [6.744, 6.298, 19.559], [0.182, 9.431, 17.891], [2.893, 4.262, 21.807], [2.943, 6.014, 23.761], [2.94, 2.517, 23.769], [9.56, 6.008, 22.294], [1.531, 5.973, 20.033], [10.432, 2.043, 16.445], [4.007, 4.204, 18.205], [9.556, 9.511, 22.298], [6.892, 0.754, 23.398], [6.817, 9.608, 19.51], [5.749, 6.008, 23.817], [4.31, 6.011, 22.289], [9.246, 6.053, 20.158], [0.172, 4.259, 22.009], [5.61, 6.447, 16.485], [5.93, 7.057, 13.716], [1.648, 4.262, 23.395], [4.306, 9.512, 22.296], [5.745, 9.507, 23.824], [2.893, 0.768, 21.814], [2.404, 3.048, 15.505], [1.878, 9.703, 14.552], [3.698, 8.498, 15.135], [8.46, 1.18, 16.259], [8.823, 7.92, 17.933], [7.968, 8.485, 16.436], [1.591, 9.734, 19.346], [1.552, 9.79, 16.585], [3.964, 7.901, 18.063], [9.029, 5.319, 12.781], [0.873, 2.332, 14.968], [6.613, 6.235, 15.102], [4.232, 0.674, 18.08], [1.23, 4.329, 18.16], [9.688, 3.719, 12.713], [6.955, 4.556, 14.871], [3.901, 2.198, 15.235], [7.376, 1.99, 14.772], [7.144, 1.363, 17.844], [0.641, 3.68, 11.735], [6.797, 2.488, 20.014], [10.174, 3.418, 14.331], [4.561, 8.125, 13.648]]}, "structure_after_r2SCAN": {"cell_angstrom": [10.5, 10.5, 29.0], "elements": "O O Si O O Si O O O O Si Si O Si O O Si Si Si O Si O O O Si Si O O O O Si Si O O O O Si O O O O O Si O Si Si O Si O O O O Si O O O O O O O O Si O Si Si Si O O Si O O O O O Hf O O O O O O Hf Hf Hf Hf O Hf Hf O O O O O O O Hf O Hf O O O O O O Hf O Hf Hf O O Hf O Hf O O O O O Hf Hf Hf O O Hf O O O Hf O O O Hf Hf O O Hf O O O O Hf Hf O O O In O In O Ge O O O O Ge Ge O O Ge O Ge O O O O O Ge", "tags": "10011100110111100111001010010100011010000001010000110001011001111111010121122121211112211111222221211221122211222122111111112222111221221211222211111111111111111111111", "positions_angstrom": [[2.972, 8.021, 10.066], [4.109, 6.675, 7.303], [1.584, 4.051, 7.826], [9.511, 10.184, 12.002], [7.486, 6.013, 10.714], [1.081, 4.919, 10.744], [2.352, 7.379, 5.549], [8.678, 5.124, 7.443], [3.925, 2.264, 9.794], [8.811, 3.628, 9.541], [1.629, 8.667, 6.27], [8.941, 6.246, 11.404], [0.886, 8.762, 13.202], [1.822, 8.958, 9.449], [6.972, 0.053, 11.891], [1.655, 8.47, 7.896], [7.398, 9.168, 8.359], [5.912, 3.264, 15.179], [8.289, 10.36, 10.982], [5.323, 4.293, 11.061], [3.836, 0.393, 6.128], [2.869, 3.189, 7.358], [6.164, 4.447, 18.531], [0.127, 3.354, 7.662], [3.383, 6.984, 11.216], [7.943, 5.652, 6.079], [7.91, 9.407, 5.259], [0.558, 8.788, 10.438], [6.96, 10.434, 7.439], [3.303, 7.536, 12.729], [5.672, 6.67, 7.722], [6.789, 10.482, 5.818], [5.194, 10.15, 5.578], [2.296, 10.52, 9.541], [5.046, 1.794, 12.057], [5.534, 3.272, 6.484], [10.407, 8.842, 11.946], [0.074, 8.82, 5.782], [6.182, 8.06, 8.418], [6.534, 6.389, 6.391], [7.602, 4.289, 5.207], [2.514, 9.981, 5.876], [3.943, 3.288, 6.128], [4.809, 10.387, 10.296], [9.007, 8.393, 5.985], [5.376, 0.226, 11.804], [3.984, 0.674, 7.733], [2.973, 6.073, 6.297], [8.116, 2.613, 7.109], [3.692, 1.853, 5.374], [10.233, 5.812, 10.489], [1.684, 4.274, 9.415], [9.042, 3.619, 7.957], [3.614, 4.779, 5.474], [7.008, 1.477, 5.174], [4.94, 6.725, 10.853], [8.846, 6.849, 5.432], [2.327, 5.772, 11.308], [8.397, 2.801, 12.021], [8.65, 8.45, 7.583], [5.913, 5.393, 8.691], [3.749, 0.706, 9.324], [8.762, 1.101, 10.057], [8.12, 2.508, 10.448], [5.162, 2.732, 10.74], [5.967, 5.601, 10.329], [9.211, 7.732, 11.914], [6.571, 2.377, 10.024], [7.038, 2.917, 5.943], [7.876, 9.272, 9.876], [1.665, 5.462, 7.048], [4.556, 3.091, 14.262], [0.192, 6.213, 24.155], [6.035, 9.34, 16.845], [2.37, 4.375, 19.987], [7.832, 7.954, 22.146], [5.111, 0.959, 22.341], [8.916, 4.504, 18.54], [7.876, 2.702, 24.1], [3.618, 9.616, 20.594], [0.186, 2.713, 24.16], [7.734, 0.936, 19.991], [4.081, 9.65, 17.08], [2.37, 8.024, 19.97], [4.859, 6.073, 18.629], [0.184, 9.716, 24.161], [6.584, 4.454, 23.728], [7.564, 8.222, 20.135], [9.031, 9.65, 20.526], [3.505, 0.644, 15.668], [8.829, 9.901, 16.391], [4.72, 9.88, 13.011], [7.832, 4.452, 22.142], [7.876, 9.699, 24.106], [5.111, 4.459, 22.338], [1.334, 7.964, 23.732], [-0.139, 0.961, 22.344], [2.71, 0.844, 20.041], [2.582, 7.97, 22.145], [3.807, 2.671, 20.445], [1.349, 2.435, 19.791], [7.832, 0.951, 22.148], [5.111, 7.962, 22.34], [9.374, 0.893, 18.654], [5.176, 2.674, 18.748], [-0.141, 7.964, 22.345], [3.996, 2.71, 22.627], [6.582, 7.954, 23.731], [7.79, 7.19, 15.829], [9.037, 2.789, 20.452], [1.332, 0.964, 23.735], [7.881, 6.198, 24.101], [9.247, 2.708, 22.629], [0.71, 7.774, 18.532], [5.435, 2.707, 24.155], [2.627, 9.715, 24.105], [4.986, 2.924, 16.599], [3.707, 6.265, 20.383], [7.54, 4.511, 20.009], [10.187, 2.849, 18.741], [-0.206, 6.098, 19.026], [0.844, 1.13, 14.267], [6.449, 6.525, 19.817], [-0.099, 9.608, 18.162], [2.583, 4.462, 22.142], [2.632, 6.214, 24.096], [2.63, 2.717, 24.104], [9.249, 6.208, 22.629], [1.231, 6.156, 20.386], [10.065, 2.312, 16.709], [3.691, 4.393, 18.524], [9.245, 9.711, 22.632], [6.581, 0.954, 23.732], [6.518, 9.826, 19.903], [5.439, 6.208, 24.152], [3.999, 6.211, 22.623], [8.935, 6.246, 20.501], [-0.139, 4.459, 22.344], [5.197, 6.558, 16.733], [5.769, 7.336, 14.009], [1.337, 4.461, 23.73], [3.995, 9.711, 22.63], [5.434, 9.707, 24.158], [2.582, 0.968, 22.148], [2.082, 3.186, 15.839], [1.623, 9.818, 14.766], [3.48, 8.688, 15.256], [8.132, 1.365, 16.539], [8.533, 8.167, 18.271], [7.653, 8.65, 16.76], [1.316, 9.958, 19.592], [1.264, 9.841, 16.807], [3.631, 8.079, 18.352], [8.947, 5.363, 12.761], [0.561, 2.492, 15.244], [6.268, 6.402, 15.396], [3.93, 0.828, 18.377], [0.924, 4.52, 18.506], [9.655, 3.79, 12.737], [6.56, 4.734, 15.052], [3.584, 2.359, 15.539], [7.055, 2.166, 15.05], [6.86, 1.549, 18.158], [0.651, 3.767, 11.823], [6.495, 2.673, 20.328], [9.992, 3.576, 14.415], [4.379, 8.354, 13.772]]}, "run_times": ["melt and quench of 2 cells with the learned potential PET-MAD, 64 runs (167 atoms): 2,345 to 8,513 s each on 4 vCPUs (AMD EPYC, Intel Xeon).", "r²SCAN relaxation, 126 runs (167 atoms): 116 to 744 s each on 16 vCPUs (AMD EPYC, Intel Xeon).", "HSE06 single point, 4 runs (167 atoms): 436 to 985 s each on 16 vCPUs (AMD EPYC, Intel Xeon).", "r²SCAN relaxation (167 atoms): 988 s on 16 vCPUs (Intel Xeon)."]}